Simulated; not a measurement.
{"formula": "Co5Sn7", "space_group": "I4mm", "property": "surface energy and work function", "of": {"face": "(1 0 0)", "terminations": ["half a plane of Sn, with Co at 0.16 Å beneath it as cut", "half a plane of Sn, with Co3Sn3 at 1.77 Å beneath it as cut"]}, "method": {"name": "r²SCAN on a slab", "program": "dft"}, "notes": ["The cut leaves half of one plane on each side, and a face that ends in a whole plane can have very different values.", "The slab's two sides differ, so its energy and stress are their means, and any pair of numbers is in the order of the terminations.", "The slab is bare and stoichiometric. A learned potential (PET-OMat) chose its cut and starting positions, from which r²SCAN relaxed it, with its middle held.", "The values leave out spin–orbit coupling.", "The remaining notes are on the crystal's structure and ground state.", "r²SCAN puts the magnetic metals Cr, Fe and Co too low in energy beside many of their compounds, so one that has been made can seem unstable, most of all where that element is among its competing phases. r²SCAN puts grey tin, the reference for Sn, about 0.1 eV per atom too far below white tin, the metal (against the real difference in Mehl et al., arXiv:2010.07168). So a metal's formation energy can be about 0.1 eV too high for each Sn atom, as our fit to measured intermetallics also finds, with a wide scatter. That changes its energy above the hull only where elemental Sn is a competing phase.", "r²SCAN can give a metal moments that are too large, or that the real one lacks, and can choose the wrong order."], "caution": "Some of these results are doubtful; see the notes after them.", "structure": {"cell": {"a": 8.245, "c": 6.248}, "sites": [["Co", "2a", 0, 0, 0], ["Co", "8d", 0.2335, 0, 0.3111], ["Sn", "2a", 0, 0, 0.5974], ["Sn", "4b", 0, 0.5, 0.0859], ["Sn", "8c", 0.2142, 0.2142, 0.986]], "relaxed_in": "r²SCAN", "starting_structure": "a calculated one from the Alexandria database", "slab": {"atoms": 96, "thickness_A": 16.5, "surface_cell": {"a": 8.24, "b": 12.5, "gamma": 90.0}}}, "values": {"mean_surface_energy_J_per_m2": null, "work_function_eV": null}, "ground_state": {"method": "r²SCAN", "program": "dft", "energy_above_hull_meV_per_atom": 80, "magnetic_order": "antiferromagnetic"}, "notes_on_the_results": {"notes": ["The slab, or the cell that it's set against, may not have kept the crystal's state of spins and orbitals. So its figures are unreliable, and none is given as a value.", "The cut breaks 19.4 Co–Sn (2.50 to 2.79 Å), 11.6 Sn–Sn (3.01 to 3.23 Å) and 5.8 Co–Co (2.72 to 2.74 Å) bonds per nm², for the two new faces together."], "on_the_method": {"known_error": "None applies, since it gives no value."}}, "run_times": {"this_property": ["The learned potential PET-OMat, first guess at the structure, which DFT may not use (24 atoms): 7 s on 4 vCPUs (Intel Xeon).", "The learned potential PET-OMat, screening and relaxations of candidate slabs, 4 runs (at most 96 atoms): from 50 s (1 face) to 3.2 min (8 faces) on 16 vCPUs (AMD EPYC), summing to 6.4 min.", "r²SCAN relaxation in a fixed cell, 6 runs (spin-polarised, cell with vacuum): from 4.7 min (48 atoms, 24 k-points, 7 steps) to 28 min (96 atoms, 15 k-points, 7 steps) on 16 vCPUs (AMD EPYC), summing to 71 min.", "r²SCAN single point, 10 runs (spin-polarised): from 2.9 min (24 atoms, 504 k-points) to 17 min (96 atoms, 35 k-points, cell with vacuum) on 16 vCPUs (AMD EPYC), summing to 73 min.", "Together these used 40 vCPU-hours.", "These runs were for 6 cuts of its faces together."]}}